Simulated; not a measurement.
{"formula": "Ta2MnRu", "space_group": "P4/mmm", "property": "relaxed structure and formation energy", "method": {"name": "r²SCAN", "program": "our DFT code", "known_error": "On alloys and other crystals with few anions or none in our tests, it missed measured formation enthalpies by 0.05 eV per atom and volumes by 1.5% on average. Its competing phases and elements may have used any of our builds. Put on one zero, their energies agreed within 0.13 meV per atom in nine of ten, but about one magnetic run in fifty ended in another state."}, "notes": ["A learned potential took the relaxation's first steps, and DFT finished it. No distortion of lower symmetry was looked for, except any that an order of spins or orbitals brings, so the crystal may be unstable against one.", "The values with spin–orbit coupling rest on a further run, with no atom moved. All the others leave it out. In our tests on six compounds, our DFT code and VASP differed by 0.01 eV per atom on average in the coupling's effect on the formation energy.", "The hull is built from a list of measured and predicted phases of these elements, in the same method. Most of those were relaxed by a learned potential and then loosely by DFT, which in a few left the potential's cell as it was.", "In our tests the cohesive energies of 22 transition metals missed by 0.4 eV per atom on average, and a compound carries its elements' errors in proportion.", "The states at the Fermi level are averaged over about 0.1 eV.", "The formation energy is relative to bcc Ta, antiferromagnetic δ-Mn (lower in r²SCAN than its usual form) and hcp Ru."], "caution": "Some of these results are doubtful; see the notes after them.", "values": {"formation_energy_eV_per_atom": -0.229, "energy_above_hull_meV_per_atom": 59, "cohesive_energy_eV_per_atom": 6.59, "band_gap_eV": 0.0, "states_at_fermi_level_per_eV_per_atom": 0.67, "unenhanced_sommerfeld_coefficient_mJ_per_K2_per_mol_of_atoms": 1.57, "density_g_per_cm3": 14.38, "volume_Å3_per_atom": 14.95, "magnetic_order": "none", "list_of_orders": [{"order": "parallel spins", "energy_meV_per_magnetic_atom": -1.5}, {"order": "no moments", "energy_meV_per_magnetic_atom": 0}], "formation_energy_with_spin_orbit_eV_per_atom": -0.241, "band_gap_with_spin_orbit_eV": 0.0, "states_at_fermi_level_with_spin_orbit_per_eV_per_atom": 0.68, "dimensions_of_bonding": 3, "is_polar": false, "nearest_neighbours_Å": {"Ta–Mn": 2.69, "Ta–Ru": 2.69}, "neighbours": {"Ta": "4 Mn at 2.69 Å, 4 Ru at 2.69 Å and 6 Ta (4 at 3.10 and 2 at 3.12 Å)", "Mn": "8 Ta at 2.69 Å, 4 Ru at 3.10 Å and 2 Mn at 3.12 Å", "Ru": "8 Ta at 2.69 Å, 4 Mn at 3.10 Å and 2 Ru at 3.12 Å"}, "lowest_mixture_of_other_formulas": [{"formula": "Ta6Mn5Ru", "space_group": "Immm", "share_of_atoms": 0.474, "formation_energy_eV_per_atom": -0.184, "structure_is_from": "Alexandria"}, {"formula": "Ta2MnRu3", "space_group": "P4/mmm", "share_of_atoms": 0.316, "formation_energy_eV_per_atom": -0.429, "structure_is_from": "Alexandria"}, {"formula": "Ta3Ru", "space_group": "P4/mmm", "share_of_atoms": 0.21, "formation_energy_eV_per_atom": -0.313, "structure_is_from": "Alexandria"}], "energy_above_that_mixture_meV_per_atom": 59}, "structure": {"cell": {"a": 4.38, "c": 3.118}, "sites": [["Ta", "2e", 0, 0.5, 0.5], ["Mn", "1a", 0, 0, 0], ["Ru", "1c", 0.5, 0.5, 0]], "relaxed_in": "r²SCAN", "before_relaxation": {"source": "a calculated one from the Alexandria database", "space_group": "P4/mmm", "cell": {"a": 4.384, "c": 3.176}, "sites": [["Ta", "2e", 0, 0.5, 0.5], ["Mn", "1a", 0, 0, 0], ["Ru", "1c", 0.5, 0.5, 0]]}}, "notes_on_the_results": {"notes": ["Another structure of this formula, one built by analogy with a form of Ta₂CrRu, in space group Fm-3m, lies 4 meV per atom above the crystal, which counts as a tie, and has nearly the same volume.", "This is the lowest state found from 14 collinear starts. The list's distances and energies, per Ru, are from rougher runs with fewer k-points, on the structure relaxed from parallel spins. The differences below zero are too small for those runs to tell, and the lowest had no final run."]}, "run_times": {"relaxation_and_ground_state": ["The learned potential PET-OMat, first guess at the structure, which DFT may not use (4 atoms): 6 s on 4 vCPUs (AMD EPYC).", "Our DFT code, r²SCAN single point, 17 runs: from 5 s (4 atoms, 504 k-points, light settings) to 87 s (16 atoms, 128 k-points, spin-polarised, light settings) on 4 vCPUs (Intel Xeon), summing to 9.2 min.", "Our DFT code, r²SCAN single point (16 atoms, 128 k-points, spin-polarised, light settings): 37 s on 16 vCPUs (Intel Xeon).", "Our DFT code, r²SCAN relaxation, 3 runs (4 atoms): from 11 s (576 k-points, 5 steps) to 39 s (512 k-points, spin-polarised, 8 steps) on 4 vCPUs (Intel Xeon), summing to 85 s.", "Our DFT code, r²SCAN relaxation, 7 runs: from 12 s (4 atoms, 3,388 k-points, 5 steps) to 32 s (4 atoms, 3,388 k-points, spin-polarised, 6 steps) on 16 vCPUs (Intel Xeon), summing to 2.7 min.", "Our DFT code, r²SCAN single point, 2 runs (4 atoms, spin-polarised, light settings): 15 s (448 k-points) and 16 s (512 k-points) on 4 vCPUs (Intel Xeon).", "Our DFT code, r²SCAN single point with band energies (4 atoms, 784 k-points, bands at 328 k-points): 18 s on 4 vCPUs (Intel Xeon).", "Our DFT code, r²SCAN single point with density of states (4 atoms, 2,662 k-points): 20 s on 4 vCPUs (Intel Xeon).", "Our DFT code, r²SCAN+SOC single point with density of states (4 atoms, 2,662 k-points): 35 s on 16 vCPUs (Intel Xeon).", "Together these used 1.8 vCPU-hours."]}}